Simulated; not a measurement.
{"formula": "Cu3SnF8", "space_group": "C222", "property": "surface energy and work function", "of": {"face": "(1 0 1)", "termination": "CuF2, with CuSnF4 at 0.12 Å beneath it as cut"}, "method": {"name": "r²SCAN on a slab", "program": "dft", "known_error": "In our r²SCAN tests on four faces of Fe and Ni, work functions were 0.25 to 1.0 eV too low, and Fe's mean surface energy matched measurement; other magnets' are untested."}, "notes": ["The slab was started in the crystal's magnetic order, and no other was tried at the face.", "The surface stress is rough: in our test on one face of a metal, it went from 0.8 to 1.9 N/m with the mesh and the thickness.", "The moments are sizes, for each element's outermost atoms, however deep those lie. Each is within a sphere whose radius is about 0.4 of its atom's shortest bond, so a change in that bond at the face changes the value by that alone.", "The cut breaks 7.2 Cu–F (2.04 to 2.29 Å) and 2.4 Sn–F (1.97 Å) bonds per nm², for the two new faces together.", "The slab is bare and stoichiometric. A learned potential (PET-OMat) chose its cut and starting positions, from which r²SCAN relaxed it, with its middle held. A reconstruction may have been missed, and no other thickness was tried.", "The values leave out spin–orbit coupling.", "The remaining notes are on the crystal's structure and ground state.", "Without a U, r²SCAN can turn an insulating oxide or halide with moments into a metal.", "r²SCAN can give a metal moments that are too large, or that the real one lacks, and can choose the wrong order."], "caution": "Some of these results are doubtful; see the notes after them.", "values": {"surface_energy_J_per_m2": null, "work_function_eV": 5.46, "tensile_surface_stress_averaged_over_directions_N_per_m": 0.0, "outer_atoms_move_out_from_slab_middle_A": {"F": {"least": 0.11, "greatest": 0.55}, "Cu": -0.03}, "moment_within_spheres_of_topmost_atoms_μB": {"Cu": 0.56}, "their_moment_within_spheres_in_the_crystal_μB": {"Cu": 0.26}}, "structure": {"cell": {"a": 5.421, "b": 9.894, "c": 6.408}, "sites": [["Cu", "2a", 0, 0, 0], ["Cu", "4k", 0.25, 0.25, 0.7779], ["Sn", "2d", 0, 0, 0.5], ["F", "4g", 0, 0.1959, 0], ["F", "4h", 0, 0.2025, 0.5], ["F", "8l", 0.2506, 0.4827, 0.7221]], "relaxed_in": "r²SCAN", "starting_structure": "a calculated one from the Alexandria database", "slab": {"atoms": 60, "thickness_A": 10.3, "surface_cell": {"a": 8.39, "b": 9.89, "gamma": 90.0}}}, "ground_state": {"method": "r²SCAN", "program": "dft", "energy_above_hull_meV_per_atom": 154, "magnetic_order": "ferromagnetic", "kind_of_order_is_decided_in_this_method": false}, "notes_on_the_results": {"notes": ["Relaxed in a learned potential, the crystal would itself distort in this face's cell. That may have lowered the surface energy by up to 0.10 J/m², so it isn't given as a value. The slab's free planes may have distorted too, so its other values are less sure.", "Relaxing moves F atoms by up to 1.6 Å, so the values are of a face that has rearranged, and may no longer end as it was cut.", "The atoms of so soft a crystal can stay where the learned potential left them, with forces under the limit, so the outer atoms' moves are unsure.", "The remaining notes are on the crystal's structure and ground state.", "The magnetic order is undecided, since the lowest states are too close to rank with confidence."]}, "run_times": {"this_property": ["The learned potential PET-OMat, first guess at the structure, which DFT may not use (12 atoms): 13 s on 4 vCPUs (AMD EPYC).", "The learned potential PET-OMat, screening and relaxations of candidate slabs, 3 runs (at most 96 atoms): from 2.3 min (1 face) to 11 min (13 faces) on 16 vCPUs (AMD EPYC), summing to 16 min.", "r²SCAN relaxation in a fixed cell, 5 runs (spin-polarised, cell with vacuum): from 2.9 min (60 atoms, 20 k-points, 6 steps) to 7.3 min (72 atoms, 21 k-points, 7 steps) on 16 vCPUs, summing to 24 min.", "r²SCAN single point, 9 runs (spin-polarised): from 69 s (24 atoms, 660 k-points) to 6.3 min (72 atoms, 50 k-points, cell with vacuum) on 16 vCPUs, summing to 27 min.", "Together these used 18 vCPU-hours.", "These runs were for 5 cuts of its faces together."]}}